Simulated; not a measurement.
{"formula": "Lu2CuPo2O6(SO4)2", "space_group": "P-1", "property": "magnetic ground state among collinear orders", "method": {"name": "r²SCAN+U (U = 3 eV on Cu)", "program": "dft", "known_error": "It can choose the wrong order, or give one to a crystal that really has none, and on three antiferromagnets of divalent Cu in our tests, r²SCAN with a U made the strongest coupling 1.3 to 1.9 times the measured one."}, "notes": ["The moments are spins alone, and a site's is that within a sphere whose radius is about 0.4 of its atom's shortest bond.", "A label such as O2 counts that element's sites, in the structure's order.", "The values with spin–orbit coupling rest on a further run, with no atom moved and the spins started along c. All the others leave it out.", "Nearly all the compounds of Po from which the hull is built are copies of like elements' compounds, so a missing competing phase is likelier than usual.", "In our tests on ten oxides and oxychlorides of divalent Cu, the gap in r²SCAN with a U missed measured ones by 0.4 eV on average, and was from 1.0 too narrow to 0.4 too wide."], "caution": "Some of these results are doubtful; see the notes after them.", "values": {"magnetic_order": "ferromagnetic", "kind_of_order_is_decided_in_this_method": false, "net_moment_μB_per_formula_unit": 1.0, "magnetisation_T": 0.039, "site_moments_μB": {"Cu": 0.7, "O2": 0.07, "O6": 0.07}, "with_spin_orbit": {"sizes_of_spin_moments_μB": {"Cu": 0.7}, "net_spin_moment_μB_per_formula_unit": 1.0}, "without_it_on_the_same_k_points": {"sizes_of_spin_moments_μB": {"Cu": 0.7}, "net_spin_moment_μB_per_formula_unit": 1.0}, "list_of_orders": [{"order": "spins opposed in all of the Cu–Cu pairs at 5.38 Å, none at 8.09 Å and all at 8.15 Å", "energy_meV_per_magnetic_atom": -0.5}, {"order": "spins opposed in all of the Cu–Cu pairs at 5.38 Å, none at 8.09 Å and none at 8.15 Å", "energy_meV_per_magnetic_atom": -0.5}, {"order": "spins opposed in all of the Cu–Cu pairs at 5.38 Å, all at 8.09 Å and all at 8.15 Å", "energy_meV_per_magnetic_atom": -0.5}, {"order": "spins opposed in all of the Cu–Cu pairs at 5.38 Å, all at 8.09 Å and none at 8.15 Å", "energy_meV_per_magnetic_atom": -0.4}, {"order": "parallel spins", "energy_meV_per_magnetic_atom": 0}]}, "structure": {"cell": {"a": 5.384, "b": 8.09, "c": 8.148, "alpha": 115.6, "beta": 105.02, "gamma": 97.96}, "sites": [["Lu", "2i", 0.3326, 0.2703, 0.464], ["Cu", "1a", 0, 0, 0], ["Po", "2i", 0.3667, 0.7385, 0.8789], ["S", "2i", 0.093, 0.768, 0.2704], ["O", "2i", 0.0316, 0.2628, 0.928], ["O", "2i", 0.0404, 0.8022, 0.7701], ["O", "2i", 0.1105, 0.3306, 0.6827], ["O", "2i", 0.1948, 0.973, 0.4157], ["O", "2i", 0.3214, 0.6843, 0.2793], ["O", "2i", 0.3832, 0.059, 0.1394], ["O", "2i", 0.381, 0.5789, 0.6142]], "relaxed_in": "r²SCAN+U (U = 3 eV on Cu)", "starting_structure": "a guess, made by putting other elements into another crystal's structure, with its cell estimated from like compounds, by learned potentials and a fit to DFT's volumes"}, "ground_state": {"method": "r²SCAN+U", "program": "dft", "energy_above_hull_meV_per_atom": 0}, "notes_on_the_results": {"notes": ["By their coarse meshes of k-points, the list's energies can be several meV off.", "The lowest orders that were compared lie within 1 meV per magnetic atom of each other, so in this method the crystal would order only below about 10 K, if at all, unless other pairs of spins couple more strongly.", "The magnetic order is undecided, since the lowest states are too close to rank with confidence. One of them has opposed spins and no net moment, and the values are for another.", "No state is clearly lower than this one, of those found from nine collinear starts. The list's distances and energies, per Cu, are from rougher runs with fewer k-points, on the structure relaxed from parallel spins. With the two compared states relaxed and with the full k-points, the lowest of them lies 0.5 meV per Cu below this state, which is too little to count. The gap depends on the order: in r²SCAN+U and on the same k-points, another state, with opposed spins and no net moment, has a gap that is 0.16 eV wider. The list leaves out further states, from −0.1 up.", "The electrons with a U may settle in several states, and this is the lowest that a search found in this cell."]}}